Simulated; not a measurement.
{"formula": "LiScSiO4", "space_group": "Pnma", "property": "Seebeck coefficient against doping and temperature", "of": {"carriers": "holes"}, "method": {"name": "Boltzmann equation at a constant relaxation time, on HSE06's bands with spin–orbit coupling, as our own script fitted them to its levels and r²SCAN's", "program": "The DFT code and BoltzTraP2 26.3.1", "known_error": "In our only tests with gaps over 1 eV in r²SCAN, on three oxides and TiCoSb, whose gaps reach 2.2 eV, it fell short of all 14 measured coefficients, typically by a third. Our checks add no k-points between the lines that a note describes, so a value can occasionally be off by several times what they show, above all where many bands cross near an edge, as in a supercell."}, "notes": ["Each mass is that of one parabolic band with as many holes and the same conductivity or Seebeck coefficient.", "While one sign of carrier conducts, the coefficient depends on how the relaxation time changes with energy, and not on its length. The second set of values has scattering in proportion to the density of states, which in doped crystals missed measurements by more, nearly always falling short, and sometimes had the wrong sign.", "Doping only moves the Fermi level in the static crystal's bands, which is crude at 10²¹ per cm³. Phonon drag and polarons are left out, and whether the crystal can be so doped or so heated isn't calculated.", "The remaining notes are on the crystal's structure and ground state.", "The gap in r²SCAN is typically 20 to 30% too narrow, by our tests."], "caution": "Some of these results are doubtful; see the notes after them.", "values": {"net_doping_per_cm3": [1e+18, 1e+19, 1e+20, 1e+21], "seebeck_coefficient_microvolt_per_K": {"300 K": [758, 559, 361, 163], "600 K": [801, 603, 404, 203], "900 K": [825, 627, 428, 228]}, "seebeck_coefficient_with_scattering_by_density_of_states_microvolt_per_K": {"300 K": [744, 546, 352, 176], "600 K": [810, 611, 413, 214], "900 K": [826, 628, 429, 227]}, "seebeck_coefficient_by_axis_microvolt_per_K": {"a": {"300 K": [null, null, null, null], "600 K": [null, null, null, null], "900 K": [null, null, null, null]}, "b": {"300 K": [763, 565, 366, 168], "600 K": [802, 603, 404, 202], "900 K": [819, 621, 422, 220]}, "c": {"300 K": [693, 494, 296, 96], "600 K": [779, 581, 383, 199], "900 K": [886, 688, 491, 310]}}, "conductivity_over_relaxation_time_1e18_per_ohm_m_s": {"300 K": [0.0082, 0.082, 0.82, 7.9], "600 K": [0.0073, 0.073, 0.73, 7.1], "900 K": [0.0066, 0.066, 0.66, 6.4]}, "conductivity_over_relaxation_time_by_axis_1e18_per_ohm_m_s": {"a": {"300 K": [null, null, null, null], "600 K": [null, null, null, null], "900 K": [null, null, null, null]}, "b": {"300 K": [0.022, 0.22, 2.2, 22], "600 K": [0.02, 0.2, 2.0, 20], "900 K": [0.018, 0.18, 1.8, 17]}, "c": {"300 K": [0.0016, 0.016, 0.16, 1.1], "600 K": [0.00095, 0.0095, 0.094, 0.81], "900 K": [0.00093, 0.0093, 0.092, 0.9]}}, "fermi_level_below_the_valence_band_top_eV": {"300 K": [-0.17, -0.11, -0.05, 0.03], "600 K": [-0.38, -0.26, -0.14, -0.01], "900 K": [-0.6, -0.43, -0.25, -0.05]}, "conductivity_mass_in_electron_masses": {"300 K": [3.4, 3.4, 3.4, 3.6], "600 K": [3.8, 3.8, 3.8, 4.0], "900 K": [4.3, 4.3, 4.3, 4.4]}, "seebeck_mass_in_electron_masses": {"300 K": [7.7, 7.7, 7.7, 6.9], "600 K": [5.4, 5.4, 5.4, 4.9], "900 K": [4.4, 4.4, 4.3, 4.1]}, "highest_power_factor_over_relaxation_time_1e10_W_per_m_K2_s": {"300 K": 21, "600 K": 29, "900 K": 33}, "doping_at_that_power_factor_per_cm3": {"300 K": 9e+20, "600 K": 1e+21, "900 K": 1e+21}, "seebeck_coefficient_at_that_power_factor_microvolt_per_K": {"300 K": 176, "600 K": 203, "900 K": 228}, "gap_of_these_bands_eV": 6.65}, "structure": {"cell": {"a": 10.414, "b": 5.97, "c": 4.807}, "sites": [["Li", "4a", 0, 0, 0], ["Sc", "4c", 0.2256, 0.25, 0.4924], ["Si", "4c", 0.4094, 0.25, 0.9314], ["O", "4c", 0.0528, 0.25, 0.699], ["O", "4c", 0.4004, 0.25, 0.2646], ["O", "8d", 0.1679, 0.5393, 0.2824]], "relaxed_in": "r²SCAN", "starting_structure": "a measured one from the Crystallography Open Database"}, "ground_state": {"method": "r²SCAN", "program": "dft", "energy_above_hull_meV_per_atom": 0, "magnetic_order": "none"}, "notes_on_the_results": {"notes": ["The bands are r²SCAN's, corrected by a fit to HSE06's own levels at 38 k-points. Near the edges the fit misses a point that is left out of it by about 2 meV, on average.", "The bands have a gap of 6.65 eV, against a gap of 5.29 eV in r²SCAN with spin–orbit coupling.", "Within 0.3 eV of their top, the valence bands have maxima at Γ (one valley), at the zone-boundary point k = (0.5, 0, 0.5) (one valley, shared by 2 bands, 0.02 eV lower) and at the zone-boundary point k = (0, 0.5, 0.5) (one valley, 0.23 eV lower). Here k is in the reciprocal axes of the conventional cell. Valleys with a barrier of under 15 meV between them count as one. Where two bands cross, the interpolation can make the crossing look like a valley.", "The sums count the calculated bands' states within 1.2 eV of the band edges, with BoltzTraP2's limit on the Fermi function's argument (fd._FD_XMAX) set to 60. For the second set, our script finds the mean squared velocity at each energy in bins of 0.005 meV, on up to eight randomly shifted k-meshes.", "BoltzTraP2 interpolated the bands from 450 k-points that symmetry leaves distinct, and misses further points near the edges by about 1 meV. The crystal's lattice planes lie up to 10.4 Å apart, so each k-point near a band edge was put on a line of 16 across the zone, at right angles to those planes. As a check, the sums were repeated with lines of half as many, and with a Fourier series that is smoother from one line to the next, each time with other random shifts. That changes the given tables of Seebeck coefficients and conductivities by 2% or less, with a coefficient's size taken as at least 86 μV/K and at most 500. Any that it changes by over 5%, or doesn't give, is null, as is an axis's coefficient wherever its conductivity is. So is any mass or power factor that rests on one, or itself changes by over 10%, or whose best doping isn't settled.", "The values without an axis are for grains of all orientations side by side. It can conduct under 5% as well along a and along c as it does at best, so the coefficient there is of little use.", "The highest power factor is sought among the dopings of 10¹⁷ to 10²¹ per cm³ that give the coefficient the carriers' own sign, and leave the Fermi level within 0.5 eV of the gap. At 600 and 900 K it is still rising at one of those limits."]}, "run_times": {"this_property": ["r²SCAN+SOC single point with band energies, 5 runs (28 atoms, 36 k-points): from 18 s (bands at 4 k-points) to 50 s (bands at 50 k-points) on 16 vCPUs (Intel Xeon), summing to 3.1 min.", "Gaussian-process model of a hybrid's correction to the bands, 3 runs: 1 s each on 4 vCPUs (AMD EPYC), summing to 3 s.", "HSE06+SOC single point with band energies, 3 runs (28 atoms, 18 k-points, light settings): from 2.0 min (bands at 9 k-points) to 3.6 min (bands at 12 k-points) on 32 vCPUs (Intel Xeon), summing to 7.9 min.", "r²SCAN+SOC single point with band energies, 5 runs (28 atoms, 36 k-points): from 48 s to 2.1 min (both of those: bands at 70 k-points) on 16 vCPUs (Intel Xeon), summing to 6.5 min.", "BoltzTraP2, band interpolation and Boltzmann transport, 3 runs (28 atoms, 26 bands): from 32 s (250 irreducible k-points) to 43 s (450 irreducible k-points) on 4 vCPUs (AMD EPYC), summing to 1.8 min.", "BoltzTraP2, band interpolation and search for valleys (28 atoms, 26 bands, 108 irreducible k-points): 2 s on 4 vCPUs (AMD EPYC).", "Together these used 6.9 vCPU-hours."]}}